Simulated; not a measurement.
{"formula": "TiZn3", "space_group": "Pm-3m", "property": "plasma frequency and Fermi velocity", "method": {"name": "r²SCAN", "program": "The DFT code and BoltzTraP2 26.3.1", "known_error": "In our tests on 28 metals, its plasma frequencies missed the measured ones by 13% in the median and were mostly too high, most of all in the magnets Fe and FeSn, at 1.7 and 2.6 times the measured."}, "notes": ["BoltzTraP2 interpolated the bands from 413 irreducible k-points. The sums over the Fermi surface are at 300 K, without spin–orbit coupling. The plasma frequency is Drude's, unscreened. All electrons are taken to have one mean free path λ, which isn't calculated. Correlations that make electrons heavier are left out.", "These are the figures of the magnetic order that is given, and can change much with that order."], "caution": "The crystal's structure or ground state is in some doubt; see the notes after the results.", "structure": {"cell": {"a": 3.878}, "sites": [["Ti", "1a", 0, 0, 0], ["Zn", "3c", 0, 0.5, 0.5]], "relaxed_in": "r²SCAN", "starting_structure": "a measured one from the Crystallography Open Database"}, "values": {"plasma_frequency_eV": 3.85, "rms_fermi_velocity_1e5_m_per_s": 3.7, "resistivity_times_mean_free_path_1e-16_ohm_m2": 13.4}, "ground_state": {"method": "r²SCAN", "program": "dft", "energy_above_hull_meV_per_atom": 1, "magnetic_order": "antiferromagnetic"}, "notes_on_the_results": {"notes": ["The remaining notes are on the crystal's structure and ground state.", "Only some starts reach its moments, and DFT often gives such a metal moments that the real one lacks, so this one's may not be real."]}, "run_times": {"this_property": ["r²SCAN single point with band energies, 2 runs (8 atoms, 9×9×9 k-mesh, spin-polarised): 10 s (bands at 35 k-points) and 21 s (bands at 72 k-points) on 4 vCPUs (AMD EPYC).", "r²SCAN single point with band energies, 5 runs (8 atoms, 9×9×9 k-mesh, spin-polarised): from 13 s (bands at 320 k-points) to 23 s (bands at 413 k-points) on 16 vCPUs, summing to 87 s.", "BoltzTraP2, band interpolation and Boltzmann transport, 4 runs (8 atoms, 10 bands): from 10 s (35 irreducible k-points) to 20 s (413 irreducible k-points) on 4 vCPUs (AMD EPYC), summing to 58 s.", "Together these used 29 vCPU-minutes."]}}